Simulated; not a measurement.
{"material": "amorphous SiO₂/largely crystalline HfO₂ with an oxide layer of 50% Ca and 50% Ce, at 10.9×10¹⁴ cations/cm²", "family": "thinner and thicker dipole layers between amorphous silica and largely crystalline hafnia", "design": {"dopant": "Ca", "codopant": "Ce", "share": 50, "cations": 12}, "added_cations_1e14_per_cm2": {"Ca": 5.44, "Ce": 5.44}, "method": "Learned potentials made this structure. NEP89 quenched the two films, and PET-MAD relaxed them, and then, with every mass set to 25 u, melted the middle of the stack at 5000 K, held it at 3200 K for 4.5 ps, cooled it to 1400 K in 9 ps and then to 100 K, and relaxed it. r²SCAN at 500 eV (PAW, Γ point, dipole correction) then relaxed it for up to 12 steps, towards 0.12 eV/Å. Atoms tagged 0 stayed where the potentials put them, and those tagged 2 moved as one body. The undoped stacks' and crystalline oxides' values were calculated beforehand in the DFT code, with the same PAW files. A threshold shift is the vacuum step of a blank, which is the same stack with a layer of HfO₂, less this stack's. The blank's layer has as many cations as this one. What HSE06 adds to the blank is taken from a blank with eight. No cell was tested for whether bonds still join the silica to the hafnia.", "check_against_measurements": "At this dose the method failed its check. With La, Al and Y, mean shifts from the blank were 0.37 V off, where predicting no shift gives 0.29, though the three came out in the measured order. From the stack with no layer, which wasn't the check's zero, they were 0.20 V off. The measured values were interpolated or scaled from other doses, and the other elements and quantities are unchecked at this one. No measured shift was compared for Ca. No measured shift was compared for Ce.", "limits": "There is no silicon channel, gate metal or fixed charge, and the layer was put at the interface by hand. The potentials have no explicit long-range electrostatics. PET-MAD's energies favour large dipoles more than r²SCAN's do, so it probably exaggerates differences between layers. The slab's free faces can set its gap. The melt's height is fixed by an assumed volume for each oxide, which the added thickness mostly repeats.", "note": "This is one small glass. Its step scatters from glass to glass by 0.6 to 1.2 V, depending on the layer, so only the mean of many is a prediction. A state's shares are as the DFT code divides it among the atoms, and another division would give other shares.", "zero_of_the_shifts": "The blank only adds HfO₂ to HfO₂, which should shift nothing, yet its vacuum step lies 0.41 ± 0.05 V from that of the stack with no layer, for an unknown cause. So the zero of these shifts is unsure by about that much, and those from the blank were mostly more negative than the measured ones.", "threshold_shift_of_all_cells_V": {"mean": -0.842, "standard_error": 0.06, "cells": 122, "mean_from_the_stack_with_no_layer": -0.416}, "r2SCAN": {"vacuum_step_hafnia_less_silica_eV": -1.5, "slab_gap_eV": 1.219, "highest_filled_state_shares": {"O": 0.94, "Si": 0.04, "Hf": 0.0, "Ce": 0.0, "Ca": 0.02}, "lowest_empty_state_shares": {"O": 0.03, "Si": 0.0, "Hf": 0.0, "Ce": 0.96, "Ca": 0.0}, "threshold_shift_V": -0.477, "largest_force_left_eV_per_angstrom": 0.101, "dopants": {"Ca": {"effective_coordination_number": 5.04, "oxygen_bond_angstrom": 2.356, "share_of_its_oxygens_on_Si": 0.77, "share_of_its_oxygens_on_Hf": 0.42}, "Ce": {"effective_coordination_number": 5.38, "oxygen_bond_angstrom": 2.25, "share_of_its_oxygens_on_Si": 0.48, "share_of_its_oxygens_on_Hf": 0.45}}, "Si_O_Si_bridges": 36, "oxygens_on_one_Si": 24, "O_O_bonds": 0}, "structure_from_the_learned_potentials": {"cell_angstrom": [10.5, 10.5, 31.0], "elements": "O O Si O Si O O O O O Si Si O O O O O O O Si O O Si O O O O O Si O O O O Si O Si O Si O O Si O O O Si O O O Si O Si Si Si Si Si O O O O O O O O O Si Si Si Si O Si O Si Hf O O O Hf Hf O O O O O O Hf Hf O O O O O O O O O O O O O O O Hf Hf O O Hf Hf O O Hf Hf O O O Hf O O Hf Hf Hf O Hf O O O O O Hf O O Hf Hf O Hf O O O O Hf Hf O O Hf Hf O Ce Ca O O O Ca O O O O O O Ca O Ce Ce Ce Ce O Ca O O O O O O Ca Ca Ce", "tags": "000100110111100000111011001101010000010101100100101111111100111110000000112212212121222121111221222222112111122221221122112121122211211112121112111111111111111111111111111111", "positions_angstrom": [[3.497, 2.172, 6.585], [4.709, 10.22, 8.912], [0.591, 2.062, 8.947], [7.498, 2.61, 9.497], [2.102, 1.363, 6.595], [1.678, 7.81, 5.487], [0.741, 2.257, 10.56], [2.818, 3.678, 11.719], [9.574, 1.588, 8.603], [8.658, 0.696, 10.918], [6.756, 3.926, 10.042], [8.824, 5.502, 11.936], [5.577, 3.368, 11.023], [1.025, 2.388, 5.93], [9.637, 4.157, 6.678], [4.038, 8.484, 6.139], [7.383, 0.137, 8.554], [5.687, 0.768, 6.745], [4.779, 8.336, 10.993], [3.4, 5.152, 12.118], [9.808, 6.346, 10.884], [10.448, 8.305, 9.22], [4.531, 1.022, 9.906], [7.661, 4.807, 11.028], [1.365, 6.654, 7.868], [8.922, 6.267, 8.299], [3.646, 4.649, 16.751], [2.334, 7.841, 10.167], [2.509, 8.99, 6.245], [8.094, 6.506, 12.962], [2.26, 10.498, 5.72], [1.57, 1.663, 12.846], [4.19, 7.248, 8.516], [8.236, 1.189, 9.422], [9.948, 6.637, 5.952], [6.011, 10.142, 7.886], [7.526, 5.428, 6.258], [3.912, 7.324, 10.1], [5.747, 3.474, 6.66], [3.166, 9.66, 12.631], [4.978, 2.168, 7.2], [4.665, 6.704, 15.497], [9.654, 4.2, 12.55], [4.911, 2.234, 8.843], [9.001, 5.64, 6.807], [7.844, 0.707, 17.201], [5.216, 6.1, 6.62], [1.629, 1.094, 8.144], [2.134, 2.251, 11.46], [0.963, 3.523, 8.307], [1.035, 8.327, 16.194], [9.195, 7.244, 9.597], [4.683, 9.573, 12.1], [10.074, 3.623, 18.31], [4.787, 5.866, 16.867], [3.978, 5.857, 10.755], [2.307, 6.085, 12.827], [6.478, 2.729, 19.62], [6.573, 4.87, 8.713], [2.074, 9.091, 7.798], [7.916, 9.8, 14.62], [5.273, 0.463, 11.298], [9.981, 9.271, 13.124], [5.792, 9.147, 13.196], [9.534, 9.825, 14.574], [6.244, 4.941, 7.106], [4.938, 7.596, 7.148], [1.471, 7.997, 8.793], [6.199, 8.6, 7.42], [1.042, 6.544, 6.269], [1.518, 5.007, 5.985], [0.704, 3.779, 6.705], [6.47, 3.905, 21.313], [4.563, 0.121, 21.792], [6.38, 6.608, 23.698], [9.88, 4.085, 23.508], [2.881, 3.007, 17.711], [8.129, 5.492, 23.99], [8.125, 9.372, 25.443], [8.489, 2.873, 21.304], [6.379, 4.083, 23.506], [5.842, 9.407, 17.384], [2.879, 6.607, 23.699], [3.694, 10.219, 19.402], [4.628, 5.493, 23.99], [1.128, 0.245, 23.975], [8.132, 6.933, 25.51], [9.423, 10.147, 19.67], [9.878, 1.364, 23.689], [10.15, 7.286, 20.407], [8.113, 5.317, 21.835], [2.74, 7.88, 19.912], [6.437, 0.082, 19.956], [4.626, 9.372, 25.447], [4.629, 6.932, 25.513], [8.369, 7.963, 18.207], [6.376, 9.336, 23.494], [4.627, 4.119, 25.459], [9.879, 6.61, 23.688], [4.627, 1.677, 25.504], [9.879, 9.338, 23.492], [6.38, 8.082, 25.08], [4.456, 6.575, 20.245], [10.071, 2.116, 18.959], [2.879, 9.333, 23.493], [6.209, 9.174, 21.4], [9.735, 8.957, 21.346], [1.029, 10.205, 21.649], [6.07, 7.956, 19.738], [1.128, 5.493, 23.988], [9.879, 8.08, 25.075], [1.13, 4.119, 25.46], [1.128, 1.676, 25.506], [6.184, 5.354, 19.956], [2.879, 8.082, 25.08], [2.878, 1.359, 23.688], [4.508, 8.051, 21.717], [3.834, 9.02, 17.797], [9.879, 2.826, 25.088], [6.378, 2.825, 25.086], [2.075, 1.716, 16.436], [9.965, 4.41, 21.459], [8.127, 4.118, 25.462], [8.923, 3.594, 17.197], [2.877, 4.083, 23.504], [4.704, 2.804, 21.477], [4.536, 5.277, 21.882], [4.627, 0.243, 23.974], [1.124, 6.931, 25.51], [6.378, 1.36, 23.692], [7.523, 9.75, 18.481], [2.972, 9.38, 21.225], [8.128, 1.676, 25.508], [2.839, 3.841, 21.292], [1.248, 5.257, 21.865], [1.085, 6.815, 16.706], [0.723, 2.771, 21.363], [1.127, 9.371, 25.446], [9.745, 1.42, 20.866], [8.128, 0.246, 23.974], [4.415, 1.27, 13.997], [4.632, 4.921, 13.182], [4.824, 1.489, 19.904], [2.878, 2.825, 25.084], [4.73, 2.022, 17.858], [9.595, 2.049, 12.622], [6.0, 6.825, 13.707], [3.076, 1.35, 10.511], [8.407, 0.151, 21.919], [1.801, 9.293, 17.282], [2.505, 6.009, 15.074], [4.25, 6.954, 18.017], [9.727, 4.784, 19.434], [3.97, 9.946, 15.931], [2.917, 2.43, 19.694], [10.166, 0.834, 14.743], [1.777, 8.429, 14.744], [10.403, 0.715, 17.154], [6.215, 5.191, 17.173], [5.628, 2.826, 13.111], [6.094, 0.14, 15.476], [2.525, 0.389, 14.621], [6.806, 3.056, 17.394], [10.064, 9.066, 15.962], [7.956, 9.099, 12.003], [7.924, 8.102, 21.49], [3.071, 5.087, 19.756], [6.319, 2.393, 15.437], [7.954, 8.052, 10.111], [7.609, 2.112, 13.088], [1.069, 3.996, 17.847], [1.249, 6.317, 18.962], [1.338, 8.111, 12.452], [7.988, 6.636, 19.695]]}, "structure_after_r2SCAN": {"cell_angstrom": [10.5, 10.5, 31.0], "elements": "O O Si O Si O O O O O Si Si O O O O O O O Si O O Si O O O O O Si O O O O Si O Si O Si O O Si O O O Si O O O Si O Si Si Si Si Si O O O O O O O O O Si Si Si Si O Si O Si Hf O O O Hf Hf O O O O O O Hf Hf O O O O O O O O O O O O O O O Hf Hf O O Hf Hf O O Hf Hf O O O Hf O O Hf Hf Hf O Hf O O O O O Hf O O Hf Hf O Hf O O O O Hf Hf O O Hf Hf O Ce Ca O O O Ca O O O O O O Ca O Ce Ce Ce Ce O Ca O O O O O O Ca Ca Ce", "tags": "000100110111100000111011001101010000010101100100101111111100111110000000112212212121222121111221222222112111122221221122112121122211211112121112111111111111111111111111111111", "positions_angstrom": [[3.497, 2.172, 6.585], [4.709, 10.22, 8.912], [0.591, 2.062, 8.947], [7.498, 2.606, 9.528], [2.102, 1.363, 6.595], [1.678, 7.81, 5.487], [0.735, 2.261, 10.555], [2.804, 3.715, 11.63], [9.574, 1.588, 8.603], [8.692, 0.685, 10.897], [6.772, 3.943, 10.029], [8.848, 5.524, 11.918], [5.549, 3.444, 10.975], [1.025, 2.388, 5.93], [9.637, 4.157, 6.678], [4.038, 8.484, 6.139], [7.383, 0.137, 8.554], [5.687, 0.768, 6.745], [4.818, 8.323, 11.008], [3.384, 5.176, 12.046], [9.833, 6.347, 10.859], [10.448, 8.305, 9.22], [4.526, 1.028, 9.881], [7.683, 4.802, 11.03], [1.365, 6.654, 7.868], [8.922, 6.267, 8.299], [3.771, 4.744, 16.492], [2.354, 7.862, 10.157], [2.509, 8.99, 6.245], [8.118, 6.547, 12.917], [2.26, 10.498, 5.72], [1.596, 1.727, 12.825], [4.19, 7.248, 8.516], [8.236, 1.189, 9.422], [9.948, 6.637, 5.952], [6.011, 10.142, 7.886], [7.526, 5.428, 6.258], [3.927, 7.343, 10.089], [5.747, 3.474, 6.66], [3.167, 9.705, 12.52], [4.978, 2.168, 7.2], [4.638, 6.841, 15.23], [9.664, 4.234, 12.554], [4.911, 2.234, 8.843], [9.001, 5.64, 6.807], [7.941, 0.906, 16.934], [5.216, 6.1, 6.62], [1.629, 1.094, 8.144], [2.142, 2.278, 11.422], [0.963, 3.523, 8.307], [1.106, 8.414, 16.053], [9.198, 7.246, 9.584], [4.699, 9.622, 12.043], [10.242, 3.864, 17.956], [4.9, 5.963, 16.551], [4.007, 5.868, 10.708], [2.284, 6.118, 12.721], [6.705, 2.902, 19.316], [6.573, 4.87, 8.713], [2.074, 9.091, 7.798], [7.972, 9.813, 14.468], [5.302, 0.484, 11.243], [10.066, 9.393, 13.013], [5.798, 9.25, 13.162], [9.58, 9.92, 14.457], [6.244, 4.941, 7.106], [4.938, 7.596, 7.148], [1.471, 7.997, 8.793], [6.199, 8.6, 7.42], [1.042, 6.544, 6.269], [1.518, 5.007, 5.985], [0.704, 3.779, 6.705], [6.705, 4.113, 20.998], [4.78, 0.319, 21.476], [6.625, 6.825, 23.372], [10.125, 4.302, 23.182], [3.044, 3.099, 17.464], [8.374, 5.71, 23.664], [8.37, 9.589, 25.118], [8.691, 3.1, 21.001], [6.625, 4.301, 23.18], [5.96, 9.569, 17.147], [3.124, 6.824, 23.374], [3.892, 10.418, 19.111], [4.874, 5.711, 23.664], [1.373, 0.462, 23.65], [8.378, 7.15, 25.184], [9.64, 10.36, 19.313], [10.124, 1.582, 23.364], [10.401, 7.513, 20.103], [8.351, 5.542, 21.506], [3.019, 8.086, 19.53], [6.651, 0.278, 19.679], [4.872, 9.59, 25.122], [4.874, 7.149, 25.187], [8.539, 8.162, 17.863], [6.621, 9.553, 23.169], [4.872, 4.336, 25.133], [10.124, 6.827, 23.362], [4.872, 1.894, 25.179], [10.124, 9.556, 23.167], [6.625, 8.3, 24.755], [4.728, 6.735, 19.933], [10.163, 2.367, 18.624], [3.124, 9.551, 23.168], [6.424, 9.349, 21.095], [9.976, 9.188, 21.02], [1.275, 10.394, 21.319], [6.294, 8.153, 19.427], [1.373, 5.71, 23.663], [10.124, 8.298, 24.749], [1.375, 4.336, 25.135], [1.374, 1.894, 25.181], [6.441, 5.521, 19.589], [3.124, 8.299, 24.755], [3.123, 1.577, 23.363], [4.725, 8.233, 21.401], [3.966, 9.098, 17.61], [10.124, 3.043, 24.762], [6.624, 3.043, 24.761], [2.186, 1.751, 16.28], [10.194, 4.623, 21.15], [8.373, 4.336, 25.137], [9.082, 3.914, 16.852], [3.122, 4.3, 23.179], [4.94, 3.008, 21.172], [4.813, 5.474, 21.565], [4.872, 0.461, 23.648], [1.369, 7.149, 25.184], [6.624, 1.577, 23.366], [7.67, 9.924, 18.186], [3.204, 9.567, 20.915], [8.374, 1.894, 25.183], [3.068, 4.021, 20.995], [1.484, 5.471, 21.52], [1.115, 6.915, 16.578], [0.922, 2.975, 21.02], [1.372, 9.589, 25.121], [9.928, 1.65, 20.532], [8.374, 0.464, 23.649], [4.425, 1.303, 13.847], [4.599, 4.948, 13.122], [5.043, 1.673, 19.629], [3.124, 3.043, 24.758], [4.918, 2.184, 17.585], [9.611, 2.076, 12.59], [5.99, 6.894, 13.497], [3.077, 1.353, 10.5], [8.657, 0.367, 21.59], [1.908, 9.396, 17.092], [2.481, 6.046, 14.954], [4.486, 7.039, 17.746], [9.948, 5.007, 19.118], [4.052, 9.98, 15.73], [3.106, 2.581, 19.437], [10.154, 0.948, 14.629], [1.825, 8.476, 14.594], [10.581, 0.768, 17.062], [6.354, 5.298, 16.708], [5.644, 2.922, 13.044], [6.122, 0.221, 15.238], [2.554, 0.388, 14.487], [7.004, 3.21, 17.121], [10.161, 9.19, 15.824], [7.998, 9.17, 11.944], [8.165, 8.326, 21.129], [3.321, 5.249, 19.47], [6.34, 2.487, 15.185], [7.953, 8.042, 10.106], [7.607, 2.104, 12.934], [1.264, 4.157, 17.533], [1.483, 6.47, 18.782], [1.331, 8.143, 12.334], [8.253, 6.838, 19.366]]}, "run_times": ["melt and quench of 2 cells with the learned potential PET-MAD, 64 runs (174 atoms): 2,897 to 6,172 s each on 4 vCPUs (AMD EPYC, Intel Xeon).", "r²SCAN relaxation, 128 runs (174 atoms): 492 to 6,508 s each on 16 vCPUs (AMD EPYC, Intel Xeon).", "HSE06 single point, 3 runs (174 atoms): 1,021 to 1,399 s each on 16 vCPUs (Intel Xeon)."]}